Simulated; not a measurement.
{"formula": "GaAlAs2", "space_group": "P-4m2", "property": "a dopant's or impurity's charge states, levels and formation energy", "of": {"defect": "Mn on Ga's site"}, "series": ["Guests on Ga's site in GaAlAs2 (P-4m2)", "Mn on Ga's site in different crystals"], "results": {"r²SCAN": {"method": {"name": "r²SCAN supercell at one k-point, searched from several starting structures in PBEsol, corrected for its size, and set against HSE06's band edges, with the energies of the states that are stable or nearly so from a larger supercell of 96 atoms at four k-points", "program": "VASP 6.6.1 for the supercells and the alignment of the band edges, and our DFT code for the host's permittivities, gap in HSE06 and competing phases, with our own scripts for the search, the relaxations and the size correction", "known_error": "As it's run here, against 45 measured levels of 3d metals on a site (19 in Si or Ge), this method was 0.21 eV off on average, or 17% of the gap (101% at worst), and mostly too high, where guessing mid-gap is 24% off. Any that it didn't find in the gap (8) count as at its edge. That missed our pass mark, since it often mistook the change from one guest to another. As it's run here, 30 levels of 3d metals were 0.19 eV from measured ones on average, or 22% of their mean depth, and mostly too high. Any that it didn't find in the gap (1) count as at its edge. The tests of the method as it's run here weren't blind: the calculation, and our rules for which values count, were refined after results on those cases had been seen, though nothing was fitted to them. With earlier builds and no larger supercell, a blind test passed our mark on 28 levels of Ti to Cu, nearly all in tetrahedral semiconductors, whose depths were 0.18 eV from measured ones on average (21% of the mean depth), though both in gaps of over 3.5 eV were 0.8 eV too high. Formation energies were checked only for 8 interstitial 3d metals in Si, and were 0.43 eV (16%) from measured ones on average, and mostly too low.", "formation_energies": "They are VASP's, all shifted by under 0.01 eV, which is our DFT code's difference from it on single points at a charge of −1, each with its own elements. That is because VASP's PAW files here are lighter."}, "values": {"host_band_gap_in_HSE06_eV": 1.85, "stable_charges": [0, -1], "further_charges_may_be_stable": true, "transition_levels": [{"charges": "0/-1", "above_valence_band_eV": 0.28, "below_conduction_band_eV": 1.57}], "formation_energy_with_fermi_level_at_valence_band_top_eV": {"0": 1.21, "-1": 1.49, "-2": 4.21}, "formation_energy_with_fermi_level_in_mid_gap_eV": 0.56, "growth_for_these_energies": {"favours_the_defect": "most", "chemical_potentials_from_elements_at_0_K_eV": {"Mn": -0.51, "Ga": -0.39}, "in_equilibrium_with": ["solid GaAs from the Materials Project", "solid MnAs from the Materials Project"]}, "unpaired_electrons": {"0": 4, "-1": 5}}, "bader_charges": {"method": "Bader's partition of r²SCAN's density in our DFT code, on VASP's structures and spins, in units of e. They are usually much smaller than formal charges.", "by_the_cell's_charge": {"0": {"guest": 0.95, "atom_that_it_replaces": 0.78, "nearest_neighbours": [{"element": "As", "count": 4, "mean_charge": -1.52, "in_the_perfect_crystal": -1.45}]}, "−1": {"guest": 0.95, "atom_that_it_replaces": 0.78, "nearest_neighbours": [{"element": "As", "count": 4, "mean_charge": -1.61, "in_the_perfect_crystal": -1.45}]}}}, "second_code": {"method": "Our DFT code repeated the stable states in r²SCAN as single points on VASP's structures and spins, with its own PAW files and its own energies of the elements. It then searched each for a lower electronic state, with the spin free and the atoms held. The structures, the band edges, any change in a larger supercell and any hydrogen-like estimate are taken from the first calculation, so those aren't checked.", "levels_above_valence_band": {"(0/−1)": {"VASP_eV": 0.28, "dft_eV": 0.27, "difference_as_percent_of_the_gap": -0.1}}, "formation_energy_from_the_elements_in_mid_gap": {"VASP_eV": 0.44, "dft_eV": 0.44, "difference_as_percent": 0.0}, "search_by_charge": {"0": "It found no state more than 0.05 eV lower.", "−1": "It found no state more than 0.05 eV lower."}}}, "HSE06": {"method": {"name": "HSE06 supercell at one k-point, with the atoms relaxed from where r²SCAN left them after a search in PBEsol, and corrected for its size, with r²SCAN's changes of energy in a larger supercell of 96 atoms at four k-points", "program": "Our DFT code, after the semilocal runs in VASP 6.6.1, with our own scripts for the search, the relaxations and the size correction", "known_error": "As it's run here, against 45 measured levels of 3d metals on a site (19 in Si or Ge), this method was 0.18 eV off on average, or 16% of the gap (101% at worst), where guessing mid-gap is 24% off. Any that it didn't find in the gap (7) count as at its edge. That missed our pass mark, since it often mistook the change from one guest to another. As it's run here, 30 levels of 3d metals were 0.18 eV from measured ones on average, or 21% of their mean depth. Any that it didn't find in the gap (5) count as at its edge. The tests of the method as it's run here weren't blind: the calculation, and our rules for which values count, were refined after results on those cases had been seen, though nothing was fitted to them."}, "values": {"host_band_gap_eV": 1.85, "stable_charges": [0, -1], "transition_levels": [{"charges": "0/-1", "above_valence_band_eV": 0.28, "below_conduction_band_eV": 1.56, "doubt": "Its hole may be widely spread, which in so small a cell makes it too deep"}]}}, "DD-RSH-CAM": {"method": {"name": "DD-RSH-CAM supercell at one k-point, with the atoms relaxed from where r²SCAN left them after a search in PBEsol, and corrected for its size, with r²SCAN's changes of energy in a larger supercell of 96 atoms at four k-points", "program": "Our DFT code, after the semilocal runs in VASP 6.6.1, with our own scripts for the search, the relaxations and the size correction", "known_error": "As it's run here, against 42 measured levels of 3d metals on a site (19 in Si or Ge), this method was 0.23 eV off on average, or 19% of the gap (89% at worst), where guessing mid-gap is 24% off. Any that it didn't find in the gap (7) count as at its edge. That missed our pass mark, since it often mistook the change from one guest to another. It gave no value for 3 more. As it's run here, 27 levels of 3d metals were 0.44 eV from measured ones on average, or 51% of their mean depth. We count that as a miss. Any that it didn't find in the gap (7) count as at its edge. It gave no value for 3 more, which may be the harder ones. The tests of the method as it's run here weren't blind: the calculation, and our rules for which values count, were refined after results on those cases had been seen, though nothing was fitted to them."}, "values": {"host_band_gap_eV": 2.01, "stable_charges": [0, -1], "transition_levels": [{"charges": "0/-1", "above_valence_band_eV": 0.3, "below_conduction_band_eV": 1.71, "doubt": "Its hole may be widely spread, which in so small a cell makes it too deep"}]}}}, "agreement": "The functionals r²SCAN, HSE06 and DD-RSH-CAM agree that this defect can turn negative (an acceptor level), and that it is stable at a charge of 0 and −1. A level counts here however deep it is, and needn't dope the crystal. Further charges may be stable in r²SCAN. The one level that can be compared is (0/−1): r²SCAN, HSE06 and DD-RSH-CAM put it 15%, 15% and 15% of the way up their gaps, and differ by under 1% of the gap. These results aren't independent: the hybrids start from r²SCAN's structures and spins, or from each other's, and try no other charge, and r²SCAN takes HSE06's band edges.", "formation_energy_from_the_elements_in_mid_gap": {"about": "The guest comes from its element at 0 K, and any atom that it replaces returns to its own, so no compound limits their chemical potentials. The Fermi level is in the middle of HSE06's gap, and each method has its own lowest charge there. The elements have r²SCAN's structures and magnetic orders in each method, but for weak moments and moves worth under 0.05 eV, and any change that r²SCAN found in a larger supercell is added in each. Unless it's noted otherwise, the r²SCAN and rev-vdW-DF2 values are VASP's, shifted by our DFT code's difference from it on single points in r²SCAN. The HSE06 value comes from the same code and supercells as its levels, with no dispersion forces. The rev-vdW-DF2 value comes from single points in VASP on r²SCAN's structures and spins, at each charge within 0.5 eV of the lowest in r²SCAN. HSE06's and rev-vdW-DF2's formation energies haven't been checked against measurements. HSE06's value rests on elemental Mn, and a hybrid is poorly suited to a magnetic metal.", "r²SCAN": {"program": "VASP, shifted towards our DFT code", "charge": -1, "energy_eV": 0.44}, "HSE06": {"program": "our DFT code", "charge": -1, "energy_eV": -0.06, "by_charge_with_fermi_level_at_valence_band_top_eV": {"0": 0.58, "−1": 0.87}}, "rev-vdW-DF2": {"program": "VASP, shifted towards our DFT code", "charge": -1, "energy_eV": 1.12}, "agreement": {"on_the_sign": "too near zero to tell", "spread_eV": 1.18, "spread_as_percent_of_the_mean_size": 219}}, "explaining_quantities": {"about": "These are for the first supercell, and the charges that came out stable, except those whose energy is only an estimate. Each functional relaxes from the last one's structure, and stops once it's predicted to gain under 8 meV more (16 in r²SCAN, after its first step), so distances may be a few hundredths of an Å off its own minimum, or still the last one's. One k-point can split bonds that should be equal, by as much as 6% for a soft centre in a narrow gap, and so a splitting of that size doesn't show a real distortion. A guest's move off its site may be false too. Orbitals are Kohn–Sham ones at the supercell's one k-point, which misses the band edges, and count from that functional's own valence-band top with no correction for the cell's charge, so they aren't transition levels. The nearest atoms needn't all be bonded.", "host_band_edges_on_r²SCAN's_structure_with_the_mean_potentials_aligned": {"r²SCAN": {"valence_band_top_eV": 0.0, "conduction_band_bottom_eV": 1.45}, "HSE06": {"valence_band_top_eV": -0.2, "conduction_band_bottom_eV": 1.65}}, "host_static_permittivity_in_r²SCAN_principal_values": [11.8, 11.8, 11.8], "r²SCAN": {"moments_and_shares": "within VASP's atomic spheres", "nearest_atoms_of_the_replaced_atom_Å": {"As": [2.46, 2.46, 2.46, 2.46]}, "by_charge": {"0": {"nearest_atoms_Å": {"As": [2.48, 2.48, 2.48, 2.49]}, "guest_off_its_site_Å": 0.01, "largest_move_of_a_host_atom_Å": 0.06, "the_cell's_moment_μB": 4, "moment_on_the_guest_μB": 4.05, "highest_filled_orbital": {"eV": -0.05, "percent_on_the_guest": 24}, "lowest_empty_orbital": {"eV": 0.31, "percent_on_the_guest": 21}}, "-1": {"nearest_atoms_Å": {"As": [2.5, 2.5, 2.5, 2.51]}, "guest_off_its_site_Å": 0.01, "largest_move_of_a_host_atom_Å": 0.05, "the_cell's_moment_μB": 5, "moment_on_the_guest_μB": 4.24, "highest_filled_orbital": {"eV": 0.28, "percent_on_the_guest": 22}, "lowest_empty_orbital": {"eV": 2.04, "percent_on_the_guest": 32}}}}, "HSE06": {"moments_and_shares": "Hirshfeld's and Voronoi's, in our DFT code", "nearest_atoms_of_the_replaced_atom_Å": {"As": [2.46, 2.46, 2.46, 2.46]}, "by_charge": {"0": {"nearest_atoms_Å": {"As": [2.5, 2.5, 2.52, 2.52]}, "guest_off_its_site_Å": 0.01, "largest_move_of_a_host_atom_Å": 0.09, "the_cell's_moment_μB": 4, "moment_on_the_guest_μB": 4.37, "highest_filled_orbital": {"eV": -0.2, "percent_on_the_guest": 10}, "lowest_empty_orbital": {"eV": 0.47, "percent_on_the_guest": 11}}, "-1": {"nearest_atoms_Å": {"As": [2.52, 2.52, 2.52, 2.52]}, "guest_off_its_site_Å": 0.01, "largest_move_of_a_host_atom_Å": 0.07, "the_cell's_moment_μB": 5, "moment_on_the_guest_μB": 4.51, "highest_filled_orbital": {"eV": 0.12, "percent_on_the_guest": 9}, "lowest_empty_orbital": {"eV": 2.46, "percent_on_the_guest": 7}}}}, "DD-RSH-CAM": {"moments_and_shares": "Hirshfeld's and Voronoi's, in our DFT code", "nearest_atoms_of_the_replaced_atom_Å": {"As": [2.46, 2.46, 2.47, 2.47]}, "by_charge": {"0": {"nearest_atoms_Å": {"As": [2.54, 2.54, 2.56, 2.57]}, "guest_off_its_site_Å": 0.01, "largest_move_of_a_host_atom_Å": 0.12, "the_cell's_moment_μB": 4, "moment_on_the_guest_μB": 4.61, "highest_filled_orbital": {"eV": -0.18, "percent_on_the_guest": 2}, "lowest_empty_orbital": {"eV": 0.55, "percent_on_the_guest": 7}}, "-1": {"nearest_atoms_Å": {"As": [2.55, 2.55, 2.55, 2.55]}, "guest_off_its_site_Å": 0.01, "largest_move_of_a_host_atom_Å": 0.09, "the_cell's_moment_μB": 5, "moment_on_the_guest_μB": 4.68, "highest_filled_orbital": {"eV": 0.08, "percent_on_the_guest": 6}, "lowest_empty_orbital": {"eV": 2.57, "percent_on_the_guest": 3}}}}}, "structure": {"host": {"relaxed_in": "r²SCAN", "relaxed_by": "our DFT code", "cell": {"a": 4.014, "c": 5.669}, "sites": [["Ga", "1a", 0, 0, 0], ["Al", "1c", 0.5, 0.5, 0.5], ["As", "2g", 0, 0.5, 0.2507]], "starting_structure": "an ordered model of a disordered alloy, made by putting other elements into a structure from the Materials Project or the Crystallography Open Database and relaxing it with the learned potential PET-OMat"}, "defect_in_r²SCAN": {"supercell_vectors_Å": [[-4.014, -8.028, -5.669], [4.014, -8.028, 5.669], [-8.028, 4.014, 5.669]], "the_16_nearest_atoms_from_the_guest_by_charge_Å": {"0": [["As", 2.02, 0.0, -1.43], ["As", -2.02, 0.0, -1.44], ["As", 0.0, -2.01, 1.47], ["As", 0.0, 2.01, 1.47], ["Ga", 0.0, -3.98, -0.03], ["Ga", 0.0, 3.98, -0.03], ["Ga", 4.02, 0.0, -0.02], ["Ga", -4.02, 0.0, -0.04], ["Al", 2.02, 1.98, -2.86], ["Al", 2.02, 2.02, 2.84], ["Al", 2.02, -2.02, 2.84], ["Al", -2.02, 1.99, -2.86], ["Al", -2.01, -1.99, -2.86], ["Al", -2.02, -2.01, 2.85], ["Al", 2.02, -1.99, -2.86], ["Al", -2.02, 2.01, 2.84]], "-1": [["As", 0.0, 2.04, 1.44], ["As", 0.0, -2.04, 1.45], ["As", -2.04, -0.01, -1.45], ["As", 2.04, 0.0, -1.46], ["Ga", -0.01, 4.01, 0.02], ["Ga", 0.0, -4.01, 0.02], ["Al", -1.99, 2.03, 2.83], ["Ga", 4.01, 0.01, -0.02], ["Al", 1.99, -2.03, 2.83], ["Ga", -4.01, 0.0, -0.03], ["Al", -2.03, 1.98, -2.84], ["Al", -1.99, -2.03, 2.83], ["Al", 1.99, 2.04, 2.83], ["Al", 2.02, 1.99, -2.85], ["Al", -2.03, -1.99, -2.84], ["Al", 2.03, -1.99, -2.84]]}}}, "notes": {"on all the methods": ["Charges from +4 to −2 were calculated, in a supercell of 48 atoms whose images lie 10.6 Å apart. There, at one mean-value k-point, away from Γ, VASP relaxed 52 defect structures with PBEsol, and then, with r²SCAN, the best at each charge that the defect held. A relaxation stops, often at its first step in the second functional, once it is predicted to gain under 4 meV more in the first or 8 meV in the second (16 after its first step), and that gain is counted. One that runs out of steps may have up to 50 meV left. The size correction (after Kumagai and Oba) uses a static permittivity of 11.8. Of the structures in PBEsol, 16 began from random distortions, at charges of +2, +1, 0 and −1. Where PBEsol left other forms near the best there, the lowest few were relaxed in r²SCAN too. That stage found no clearly lower state that is counted.", "Only the nearest neighbours are listed, so longer bonds may be left out.", "Every value leaves out spin–orbit coupling, which in r²SCAN narrows the host's gap by 0.10 eV (7%).", "The host was relaxed with its symmetry kept. On a coarser k-mesh that both codes took, VASP's gap with the supercell's PAW files differs from our DFT code's in HSE06 by −0.003 eV (−0.2%), and in DD-RSH-CAM by −0.003 eV (−0.2%).", "DD-RSH-CAM's share of exact exchange comes from the electronic permittivity in r²SCAN, and wasn't made self-consistent. Fitted to the screening in the random-phase approximation on r²SCAN's bands, its inverse range is 1.20 Å⁻¹.", "The search can still miss a lower structure. In 91 settled defects of a random sample, twelve further random starting structures at each charge that they held lowered the least energy at some Fermi level by over 0.1 eV in 11, in r²SCAN's first supercell. The median of those falls was 0.4 eV (17% of the gap), and the largest 1.9 eV. Counting unstable charges too, 27 of 424 states fell by over 0.1 eV. This record's values include no such further random structures.", "To scale any error here, 0.1 eV is 5.4% of this crystal's gap in HSE06. The tests and other runs of ours that the methods' notes cite mostly used earlier builds of the programs."], "on r²SCAN": ["Aligned by the mean electrostatic potential, HSE06's valence-band top lies 0.20 eV below r²SCAN's, and its conduction-band bottom 0.19 eV above r²SCAN's, whose gap is 1.45 eV with the supercell's settings. Unless it is said below, a deep level stays put while those edges move, so its depth changes by that edge's shift.", "With r²SCAN, VASP also relaxed the states that are stable or nearly so in a larger supercell, of 96 atoms whose images lie 13.9 Å apart, and corrected them likewise. That changed their energies by +0.12 eV at 0 and +0.01 eV at −1. In that cell they and the perfect crystal were last relaxed with four k-points in place of one, which by itself changed their energies by up to 0.02 eV, except that a state with a trapped or a widely spread carrier kept one, and takes that change from a state without it. The results include those changes, while the structures and the relaxation that follows a capture are the first cell's. Any other charge takes the change of the nearest one that was repeated. Counting from the valence-band top, the first cell alone gave (0/−1) at 0.39 eV. A still larger cell might move (0/−1) by up to as much again, either way.", "At a charge of 0 the hole has a wide orbital made of the band's own states, so that hole's energy is counted from the valence-band top, and moves with it from r²SCAN to HSE06.", "At a charge of 0, with four unpaired electrons and 90% of the atoms' spin on one Mn, it has 4 As at 2.48 Å, where Ga had 4 As at 2.46 Å. At a charge of −1, with five unpaired electrons and 96% of the atoms' spin on one Mn, it has 4 As at 2.50 Å, where Ga had 4 As at 2.46 Å.", "These energies put the crystal 4 meV per atom above its competing phases of other formulas, which is within the functional's error, so it is taken as level with them, which narrows the chemical potentials' range or fixes them.", "The following capture's numbers are only for information, and aren't settled, since a carrier has a wide orbital, which so small a cell confines. At a charge of 0 the defect can capture an electron from the conduction-band bottom, which frees 1.57 eV. The atoms then move, by 1.2 amu^½ Å in mass-weighted distance, and give 0.12 eV to phonons, so the emission peaks at 1.45 eV. Of that relaxation, 0.03 eV is the correction for the cell's size, mostly for the ions' polarisation beyond it. The motion and its forces are only those within the cell. By the forces that set off that motion, the phonons' mean energy is 32 meV, and so the Huang–Rhys factor is 3.7. That makes the band 0.15 eV wide at half its height in the cold, and 0.20 eV at 300 K. The two states' parabolas cross 4.5 eV up, which is the classical barrier to capture without light. Any error in HSE06's gap passes into these energies.", "Where Mn has a partly filled d or f shell, its levels are less sure, since r²SCAN misplaces such a shell.", "These further numbers aren't settled. A state at a charge of +1 isn't counted, since a carrier is too loosely held for this method to be trusted on its energy. If it is counted, then by r²SCAN's own states, at +4, +2, +1, 0, −1 and −2, (+1/0) lies 0.04 eV above the valence-band top. A carrier in a wide orbital is counted from its band edge there, and moves with it from r²SCAN to HSE06. The energy of so spread a hole depends on the cell. At its one k-point, the perfect crystal's highest filled level lies 0.13 eV below the valence-band top.", "With the Fermi level at the valence-band top, the formation energy is 1.71 eV at a charge of +2. By these runs that charge is never stable, and in a larger cell the defect may not keep it.", "No formation energy is given at a charge of +4, where the spin that lay lowest in PBEsol had some of its charge in a band, so that the one that was kept may be an excited state.", "With the Fermi level less than 0.36 eV below the conduction-band bottom its energy is below zero, so it would form until it had pushed the Fermi level back.", "At a charge of −2, where it isn't stable, the last carriers may be the band's own, which only so small a cell holds near the defect.", "The chemical potentials rest on energies at 0 K in r²SCAN, by our DFT code, of the elements, the host and any competing phases, each relaxed within its symmetry and searched for lower magnetic states in small cells. Those phases were picked from lists of known and predicted crystals by earlier calculations and learned potentials' estimates, so one may have been missed. Unmeasured cells that seem to be only the host with a little of the guest weren't counted.", "The formation energy depends only on the difference between the two chemical potentials, and other pairs may give the same."], "on HSE06": ["Our DFT code then relaxed the perfect cell and seven of the defect's structures in HSE06, on the same lattice. The perfect cell's atoms hardly moved. The valence-band top and the gap of 1.85 eV are HSE06's by our DFT code for the crystal's own cell, whose atoms were relaxed likewise, but on a k-mesh and with its symmetry kept. That hardly changed the gap.", "A carrier is widely spread in the hybrid. In so small a cell such a hole's exchange with itself and the size correction tend to make its level too deep, and it may really be shallow.", "At each structure's end our DFT code searched for a lower electronic state, with the net spin free. The atoms were held in that search, so it can miss a state that is lower only once they have moved. For the states that count it found none more than 0.03 eV lower.", "With r²SCAN, VASP also relaxed the states that are stable or nearly so in a larger supercell, of 96 atoms whose images lie 13.9 Å apart, and corrected them likewise. That changed their energies by +0.12 eV at 0 and +0.01 eV at −1. In that cell they and the perfect crystal were last relaxed with four k-points in place of one, which by itself changed their energies by up to 0.02 eV, except that a state with a trapped or a widely spread carrier kept one, and takes that change from a state without it. HSE06 wasn't run in that cell, and its energies at those charges are given the same changes. A still larger cell might move a level by up to as much again, either way. Any other charge takes the change of the nearest one that was repeated.", "As the Fermi level rises through the gap, the defect's charge goes from 0 to −1. (0/−1) lies 0.28 eV above the valence-band top and 1.56 eV below the conduction-band bottom. No positive state was found to be stable in the gap (though the crossing (+2/0) lies only 0.33 eV inside the valence band).", "Counting from the valence-band top, the study from r²SCAN's energies, in the same gap, has (0/−1) at 0.27 eV.", "At a charge of 0, with four unpaired electrons and 88% of the atoms' spin on one Mn, it has 4 As at 2.51 Å, where Ga had 4 As at 2.46 Å. At a charge of −1, with five unpaired electrons and 90% of the atoms' spin on one Mn, it has 4 As at 2.52 Å, where Ga had 4 As at 2.46 Å.", "In HSE06 some of the charge is in a band at a charge of +4 and −2, so those are left out.", "The defect's own relaxation in HSE06 gained 0.05 eV at +2, 0.02 eV at 0 and 0.01 eV at −1. At a charge of 0 a carrier has a wide orbital, which in so small a cell gains up to 0.12 eV too much by exchange with itself, so it may be bound that much less.", "The following capture's numbers are only for information, and aren't settled, since a carrier has a wide orbital, which so small a cell confines. At a charge of 0 the defect can capture an electron from the conduction-band bottom, which frees 1.56 eV. The atoms then move, by 1.1 amu^½ Å in mass-weighted distance, and give 0.11 eV to phonons, so the emission peaks at 1.45 eV. Of that relaxation, 0.04 eV is the correction for the cell's size, mostly for the ions' polarisation beyond it. The motion and its forces are only those within the cell. They relax too little within the cell for the phonons' energy to be told from noise, but by a classical estimate the band is 0.18 eV wide at half its height at 300 K. As it came, that energy is 32 meV, for a Huang–Rhys factor of 3.3, which is only for information. The two states' parabolas cross 4.9 eV up, which is the classical barrier to capture without light. Any error in HSE06's gap passes into these energies.", "Where Mn has a partly filled d or f shell, its levels are less sure, since its starting structures and spins come from semilocal functionals, and a hybrid too can misplace such a shell.", "These further numbers aren't settled. A state at a charge of +1 isn't counted, since a carrier is held only weakly or loosely, and a distortion that wasn't calculated might trap it. If it is counted, then by HSE06's own states, at +4, +2, +1, 0, −1 and −2, the uncounted state at a charge of +1 misses being stable by 0.15 eV. The energy of so spread a hole depends on the cell. At its one k-point, the perfect crystal's highest filled level lies 0.17 eV below the valence-band top, and the hole gains up to 0.12 eV by exchange with itself."], "on DD-RSH-CAM": ["Our DFT code then relaxed the perfect cell and seven of the defect's structures in DD-RSH-CAM, on the same lattice. The perfect cell's atoms moved by up to 0.01 Å, which gained 0.01 eV, and the defect's structures were given the same moves beforehand. The valence-band top and the gap of 2.01 eV are DD-RSH-CAM's by our DFT code for the crystal's own cell, whose atoms were relaxed likewise, but on a k-mesh and with its symmetry kept. That narrowed the gap by 0.01 eV. DD-RSH-CAM's share of exact exchange falls from 100% at short range to 10% at long range, which is the inverse of the crystal's electronic permittivity, and is half way between at 0.4 Å.", "A carrier is widely spread in the hybrid. In so small a cell such a hole's exchange with itself and the size correction tend to make its level too deep, and it may really be shallow.", "At each structure's end our DFT code searched for a lower electronic state, with the net spin free. The atoms were held in that search, so it can miss a state that is lower only once they have moved. For the states that count it found none more than 0.03 eV lower.", "With r²SCAN, VASP also relaxed the states that are stable or nearly so in a larger supercell, of 96 atoms whose images lie 13.9 Å apart, and corrected them likewise. That changed their energies by +0.12 eV at 0 and +0.01 eV at −1. In that cell they and the perfect crystal were last relaxed with four k-points in place of one, which by itself changed their energies by up to 0.02 eV, except that a state with a trapped or a widely spread carrier kept one, and takes that change from a state without it. DD-RSH-CAM wasn't run in that cell, and its energies at those charges are given the same changes. A still larger cell might move a level by up to as much again, either way. Any other charge takes the change of the nearest one that was repeated.", "As the Fermi level rises through the gap, the defect's charge goes from 0 to −1. (0/−1) lies 0.30 eV above the valence-band top and 1.71 eV below the conduction-band bottom. No positive state was found to be stable in the gap (though the crossing (+2/0) lies only 0.30 eV inside the valence band).", "Counting from the valence-band top, the study from r²SCAN's energies, in HSE06's gap of 1.8 eV, has (0/−1) at 0.27 eV. That puts (0/−1) 1.57 eV below HSE06's conduction-band bottom.", "At a charge of 0, with four unpaired electrons and 87% of the atoms' spin on one Mn, it has 4 As at 2.54 to 2.57 Å, where Ga had 4 As at 2.46 Å. At a charge of −1, with five unpaired electrons and 94% of the atoms' spin on one Mn, it has 4 As at 2.55 Å, where Ga had 4 As at 2.46 Å.", "In DD-RSH-CAM some of the charge is in a band at a charge of +4 and −2, so those are left out.", "The defect's own relaxation in DD-RSH-CAM gained 0.21 eV at +2, 0.08 eV at 0 and 0.03 eV at −1. At a charge of 0 a carrier has a wide orbital, which in so small a cell gains up to 0.19 eV too much by exchange with itself, so it may be bound that much less.", "The following capture's numbers are only for information, and aren't settled, since a carrier has a wide orbital, which so small a cell confines. At a charge of 0 the defect can capture an electron from the conduction-band bottom, which frees 1.71 eV. The atoms then move, by 1.0 amu^½ Å in mass-weighted distance, and give 0.10 eV to phonons, so the emission peaks at 1.61 eV. Of that relaxation, 0.03 eV is the correction for the cell's size, mostly for the ions' polarisation beyond it. The motion and its forces are only those within the cell. They relax too little within the cell for the phonons' energy to be told from noise, but by a classical estimate the band is 0.17 eV wide at half its height at 300 K. As it came, that energy is 32 meV, for a Huang–Rhys factor of 3.0, which is only for information. The two states' parabolas cross 6.7 eV up, which is the classical barrier to capture without light. Any error in DD-RSH-CAM's gap passes into these energies.", "Where Mn has a partly filled d or f shell, its levels are less sure, since its starting structures and spins come from semilocal functionals, and a hybrid too can misplace such a shell.", "These further numbers aren't settled. A state at a charge of +1 isn't counted, since a carrier is held only weakly or loosely, and a distortion that wasn't calculated might trap it. If it is counted, then by DD-RSH-CAM's own states, at +4, +2, +1, 0, −1 and −2, the uncounted state at a charge of +1 misses being stable by 0.12 eV. The energy of so spread a hole depends on the cell. At its one k-point, the perfect crystal's highest filled level lies 0.16 eV below the valence-band top, and the hole gains up to 0.19 eV by exchange with itself."]}, "run_times": ["HSE06 single point, with a search for lower states, in our DFT code, 2 runs (48 atoms): 235 to 289 s each on 8 vCPUs (Intel Xeon).", "HSE06 relaxation, with a search for lower states, in our DFT code, 8 runs (48 atoms): 103 to 1,753 s each on 8 vCPUs (AMD EPYC, Intel Xeon).", "HSE06 band edges of the host in our DFT code, 2 runs (4 atoms): 6 to 10 s each on 16 vCPUs (AMD EPYC, Intel Xeon).", "HSE06 relaxation of the host's own cell in our DFT code (4 atoms): 9 s on 8 vCPUs (AMD EPYC).", "DD-RSH-CAM single point, with a search for lower states, in our DFT code, 2 runs (48 atoms): 261 to 389 s each on 8 vCPUs (AMD EPYC).", "DD-RSH-CAM relaxation, with a search for lower states, in our DFT code, 8 runs (48 atoms): 252 to 1,992 s each on 8 vCPUs (AMD EPYC, Intel Xeon).", "DD-RSH-CAM band edges of the host in our DFT code, 2 runs (4 atoms): 14 to 33 s each on 16 vCPUs (AMD EPYC, Intel Xeon).", "DD-RSH-CAM relaxation of the host's own cell in our DFT code (4 atoms): 11 s on 8 vCPUs (AMD EPYC).", "HSE06 single point of a reference in our DFT code, 2 runs (4 to 29 atoms): 24 to 716 s each on 8 vCPUs (AMD EPYC).", "r²SCAN single point, with a search for lower states, in our DFT code, 3 runs (48 atoms): 123 to 126 s each on 8 vCPUs (Intel Xeon).", "r²SCAN single point of a reference in our DFT code, 2 runs (4 to 29 atoms): 5 to 75 s each on 8 vCPUs (AMD EPYC)."]}